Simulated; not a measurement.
{"material": "amorphous B₄₈N₃₉C₁₃ at 3.109 g/cm³", "nominal_atomic_percent": {"B": 48.0, "C": 13.0, "N": 39.0}, "how_its_cells_were_made": "Learned potentials (NEPs) cooled 6 melts of about 100 atoms (starting temperature 4700 to 5800 K) at 10 to 50 K/ps, at the stated density. Of several coolings of each, the amorphous one of lowest energy was annealed by the learned potential PET-MAD. The amorphous ones were 4 from NEP89. VASP, in r²SCAN+rVV10 without spin, then relaxed each glass's atoms at 0 K. Springs hindered gas molecules from forming while it was hot. The density is an input. So fast a quench leaves far more dangling bonds than a real film has, and the composition may really crystallise or unmix.", "cell": "Number 3 of 4. One cell's values scatter about the glass's.", "atoms_in_the_cell": {"B": 47, "C": 13, "N": 39}, "structure": {"method": "A learned potential's quench, last relaxed in r²SCAN+rVV10 by our DFT code.", "cubic_cell_side_angstrom": 8.647, "positions_angstrom": {"B": [[5.87, 7.86, 3.72], [4.31, 3.43, 0.11], [2.48, 8.27, 8.33], [3.51, 4.9, 1.9], [0.96, 1.36, 7.32], [2.31, 2.54, 2.81], [2.61, 5.63, 5.62], [4.32, 6.74, 0.1], [3.3, 1.49, 6.47], [1.49, 0.96, 4.67], [2.36, 5.2, 8.39], [7.31, 0.93, 7.85], [6.23, 4.85, 7.56], [8.61, 8.38, 0.75], [5.17, 6.18, 6.39], [1.1, 7.2, 4.08], [6.73, 6.76, 1.53], [8.01, 5.96, 5.89], [1.08, 4.11, 1.42], [8.55, 2.99, 3.61], [5.8, 4.43, 2.41], [8.26, 8.19, 6.02], [2.19, 3.35, 7.22], [2.08, 5.06, 3.39], [4.55, 5.5, 4.28], [4.59, 2.44, 2.08], [5.73, 2.45, 6.91], [6.67, 1.23, 1.54], [8.13, 3.2, 7.39], [4.45, 3.74, 6.01], [8.28, 5.33, 3.14], [0.29, 1.76, 1.24], [2.68, 1.95, 0.4], [6.75, 7.3, 7.97], [6.12, 1.97, 3.94], [8.22, 0.39, 3.34], [3.01, 7.86, 5.84], [1.68, 6.49, 1.33], [4.87, 0.91, 8.48], [7.96, 1.67, 5.56], [1.97, 0.14, 2.22], [5.24, 0.24, 5.82], [3.47, 7.08, 3.66], [6.72, 4.4, 4.86], [2.12, 3.3, 4.97], [3.86, 0.91, 3.92], [4.42, 8.08, 1.74]], "C": [[4.68, 7.5, 5.78], [7.41, 7.83, 4.04], [0.43, 5.78, 6.96], [7.59, 4.18, 1.17], [8.31, 7.07, 4.84], [7.11, 5.28, 2.0], [5.2, 3.69, 7.5], [0.03, 5.3, 8.16], [3.2, 5.97, 0.82], [8.49, 3.22, 1.78], [7.55, 4.35, 8.35], [1.94, 6.01, 7.02], [5.62, 3.28, 4.8]], "N": [[0.82, 2.91, 7.12], [6.63, 5.41, 6.09], [8.03, 0.67, 1.9], [3.66, 2.18, 3.2], [6.28, 1.04, 0.19], [1.0, 5.26, 0.52], [7.56, 7.31, 0.47], [2.9, 0.68, 5.23], [7.67, 1.75, 4.15], [5.71, 7.62, 2.18], [2.39, 1.1, 7.77], [4.84, 7.03, 4.37], [7.18, 8.3, 6.95], [7.21, 2.18, 6.73], [4.68, 4.01, 1.57], [3.49, 5.64, 3.2], [4.15, 5.21, 5.73], [5.97, 2.05, 2.44], [5.58, 4.52, 3.86], [5.38, 0.67, 4.37], [3.05, 2.96, 6.09], [5.55, 6.31, 7.97], [2.21, 3.99, 2.29], [1.0, 6.09, 2.9], [3.39, 8.36, 2.76], [0.46, 0.79, 5.91], [1.07, 0.02, 3.52], [4.13, 1.96, 0.63], [1.8, 1.6, 1.63], [1.96, 4.63, 4.78], [2.45, 6.98, 4.78], [0.03, 0.99, 8.45], [1.45, 7.93, 0.97], [4.1, 8.21, 0.26], [2.77, 3.62, 8.48], [4.82, 1.23, 6.86], [8.07, 4.31, 4.18], [2.29, 7.47, 7.13], [1.37, 2.41, 4.07]]}}, "density": {"method": "It's an input.", "g_per_cm3": 3.11}, "pressure": {"method": "The static pressure at that density, in r²SCAN+rVV10 by our DFT code.", "known_error": "It was within 1.5 GPa of VASP's in 19 films. It depends on the quench, and isn't a prediction of a deposited film's stress.", "gpa": 8.9}, "thermal_conductivity": {"method": "Calculated by the harmonic theory of Allen and Feldman, in r²SCAN+rVV10 without spin, by our plane-wave PAW DFT code. That relaxed the cell's atoms again at its volume, to 0.003 eV/Å, and found its force constants by perturbation theory, at 500 eV and the k-point (¼, ¼, ¼). They were interpolated to 4×4×4 wavevectors, with the long-ranged forces of the Born charges. A mode's diffusivity sums its couplings to the others by the heat flux, and we gave that sum's delta function a Gaussian's standard deviation of 2.7 meV, which is four spacings of the lower half of the modes. The modes have Bose–Einstein statistics, and the structure is frozen at every temperature. Anharmonicity, the long free paths of sound waves, any electrons' heat and a film's interfaces are left out.", "known_error": "It failed its check, and can read far too low. For 17 films of silicon nitride, silicon and carbon at room temperature, it gave a median 0.7 of the measured value, and 0.4 to 1.0 for eight in ten. It told them apart no better than one constant does. Hydrogenated silicon came out at a third of the measured value, and a bulk diamond-like carbon at under a tenth. Three carbon films read 0.8 to 1.5 at room temperature, and 0.4 to 0.9 at 100 K.", "cautions": ["Some of these results are doubtful; see the notes after them."], "at_300_k_w_per_m_k": 2.27, "along_x_y_and_z_at_300_k_w_per_m_k": [2.45, 2.08, 2.28], "by_temperature_w_per_m_k": {"100 K": 0.476, "150 K": 0.938, "200 K": 1.43, "250 K": 1.88, "300 K": 2.27, "400 K": 2.86, "500 K": 3.25, "600 K": 3.51}, "notes_on_the_results": {"cautions": ["In this cell, halving or doubling the Gaussian changes the value at 300 K by 13%.", "In this cell, halving or doubling the Gaussian changes the value at 100 K by 43%."]}}, "dielectric_response": {"method": "Perturbation theory in r²SCAN+rVV10 by our DFT code, on a shifted 2×2×2 mesh, with the ions' part from the harmonic modes at Γ. One soft mode can dominate that part in a cell.", "known_error": "These weren't checked against measurements, and defect levels in a quenched cell's gap can inflate them. In 16 cells the electronic constant was a median 7% above that of a method in VASP, and the static one 11%.", "electronic_dielectric_constant": 6.92, "static_dielectric_constant": 11.0, "mean_born_charges_e": {"B": 2.06, "C": -0.86, "N": -2.2}}, "notes_on_the_results": {"remarks": ["2 of the 6 melts ended with crystallites or stacked layers, and are left out."]}, "run_times": ["r²SCAN+rVV10 relaxation, perturbation theory with a field and Allen–Feldman sums in our DFT code (99 atoms): 343 s on 16 vCPUs (AMD EPYC)."]}